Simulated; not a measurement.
{"formula": "Ti4C3N", "space_group": "R-3m", "property": "electric field gradients and quadrupole couplings", "method": {"name": "r²SCAN", "program": "dft", "known_error": "In our tests on 74 crystals, 83 quadrupole couplings of various elements lay typically 10% from the measured ones, and within 25% four times in five, though small ones can be far off."}, "notes": ["The gradients are for atoms at rest. Vzz is the tensor's principal value of largest size. A coupling is the size of eQVzz/h, for the isotope's tabulated quadrupole moment Q (Stone, IAEA, INDC(NDS)-0833, 2021). A site's number counts its element's sites in the structure's order."], "values": {"sites": {"Ti1": {"Vzz_1e21_V_per_m2": 0.34, "asymmetry": 0.0, "isotope": "49Ti", "quadrupole_coupling_size_MHz": 2.01, "highest_NQR_line_MHz": 0.43}, "Ti2": {"Vzz_1e21_V_per_m2": 0.2, "asymmetry": 0.0, "isotope": "49Ti", "quadrupole_coupling_size_MHz": 1.21, "highest_NQR_line_MHz": 0.26}, "C1": {"Vzz_1e21_V_per_m2": 0.31, "asymmetry": 0.0}, "C2": {"Vzz_1e21_V_per_m2": 0.11, "asymmetry": 0.0}, "N": {"Vzz_1e21_V_per_m2": -0.53, "asymmetry": 0.0, "Vzz_axis": "along c", "isotope": "14N", "quadrupole_coupling_size_MHz": 0.261, "highest_NQR_line_MHz": 0.196}}}, "structure": {"cell": {"a": 3.044, "c": 29.805}, "sites": [["Ti", "6c", 0, 0, 0.1241], ["Ti", "6c", 0, 0, 0.3746], ["C", "3a", 0, 0, 0], ["C", "6c", 0, 0, 0.2487], ["N", "3b", 0, 0, 0.5]], "relaxed_in": "r²SCAN", "starting_structure": "a calculated one from the Materials Project"}, "ground_state": {"method": "r²SCAN", "program": "dft", "energy_above_hull_meV_per_atom": 6, "magnetic_order": "none"}, "notes_on_the_results": {"notes": ["By Löwdin's projections, N's p orbital along the axis of Vzz holds 1.43 electrons, and the two across it 1.43 each on average. These counts move charge from anions to cations, so they compare only between sites with like neighbours, and to about 0.03 electron. In our tests an imbalance of under 0.2 electron followed the gradient poorly.", "At Ti1, Ti2, C1 and C2, a coarser mesh of k-points may change the gradient by up to a quarter, or by 0.04 × 10²¹ V/m² where it is small."]}, "run_times": {"this_property": ["r²SCAN single point with electric field gradients, 2 runs (8 atoms): 5 s (2,646 k-points) and 6 s (5,488 k-points) on 16 vCPUs (AMD EPYC).", "r²SCAN single point (8 atoms, 1,024 k-points): 11 s on 4 vCPUs (AMD EPYC).", "Together these used 3.7 vCPU-minutes."]}}